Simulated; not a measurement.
{"formula": "AgPtPuO6", "space_group": "P-31c", "property": "band gap", "method": {"name": "HSE06, without phonons or spin–orbit coupling", "program": "dft", "known_error": "We have no test on such magnets, and in our tests on four magnetic dioxides of actinides HSE06 missed the measured gap by 0.3 eV on average."}, "notes": ["Whether the gap is direct is judged in the zone of the magnetic cell, which is twice as large as the crystal's primitive cell and folds its bands.", "HSE06 with spin–orbit coupling isn't set up here for magnets.", "Spin–orbit coupling, which is left out, splits a partly filled f shell, and may change this gap markedly.", "The remaining notes are on the crystal's structure and ground state.", "A partly filled 5f shell has several states in r²SCAN, and a calculation can end in one that is up to 0.1 eV per atom above the lowest, with another gap and another ranking of the magnetic orders.", "r²SCAN puts the filled 5f levels of plutonium too high and the empty ones too low, so the real gap may be much wider than r²SCAN's, as it was by 1.5 to 2 eV in our tests of three dioxides.", "The ground state's band edges weren't searched for again with spin–orbit coupling, so its gap with that may be too wide. The ground state's two gaps alone don't show whether spin–orbit coupling has inverted the bands.", "r²SCAN can choose the wrong magnetic order, or give one to a crystal that really has none."], "caution": "The crystal's structure or ground state is in some doubt; see the notes after the results.", "structure": {"cell": {"a": 5.261, "c": 10.129}, "sites": [["Ag", "2b", 0, 0, 0], ["Pt", "2c", "1/3", "2/3", 0.25], ["Pu", "2d", "2/3", "1/3", 0.25], ["O", "12i", 0.0036, 0.3554, 0.1415]], "relaxed_in": "r²SCAN", "starting_structure": "a calculated one from the Alexandria database"}, "values": {"band_gap_eV": 0.98, "gap_type": "indirect, but nearly direct", "least_direct_gap_eV": 0.99, "band_gap_with_spin_orbit_eV": null}, "ground_state": {"method": "r²SCAN", "program": "dft", "energy_above_hull_meV_per_atom": 120, "band_gap_eV": 0.17, "band_gap_with_spin_orbit_eV": 0.09, "magnetic_order": "antiferromagnetic"}, "notes_on_the_results": {"notes": ["The remaining notes are on the crystal's structure and ground state.", "The ground state's moments on plutonium are the spins alone, without the orbital moments that spin–orbit coupling brings. The real moments on plutonium, and their order, may be quite different, or they may vanish."]}, "run_times": {"this_property": ["HSE06 single point with band energies, 3 runs (36 atoms, 16 k-points, spin-polarised): from 11 min to 38 min (both of those: bands at 4 k-points) on 32 vCPUs (Intel Xeon), summing to 59 min.", "PBEsol+U single point, 6 runs (36 atoms, 6 k-points, spin-polarised): 48 to 89 s each on 4 vCPUs (Intel Xeon), summing to 6.8 min.", "PBEsol+U search for the lowest filling of the orbitals (36 atoms, 6 k-points, spin-polarised, light settings): 8.7 min on 16 vCPUs (Intel Xeon).", "HSE06 single point with band energies, with its SCF unconverged (36 atoms, 16 k-points, bands at 4 k-points, spin-polarised): 4.0 min on 32 vCPUs (Intel Xeon).", "Together these used 36 vCPU-hours."]}}